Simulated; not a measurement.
{"title": "A matched pair for the selective deposition of Ru: Ru(tmm)(CO)₃, with no inhibitor, on Ru(0001) and on ZrO₂", "precursor": "Ru(tmm)(CO)₃ [tricarbonyl(trimethylenemethane)ruthenium]", "co-reactant": "H₂ [hydrogen]", "series": ["Selective deposition: each precursor, with no inhibitor, on two surfaces. The first is bare Ru(0001), and the second is hydroxylated monoclinic ZrO₂(-111), with 4.5 bridging OH per nm²", "Selective deposition: Ru(tmm)(CO)₃ [tricarbonyl(trimethylenemethane)ruthenium], with no inhibitor, on two surfaces. The first is bare Ru(0001), and the second is each member in turn"], "method": "Plane-wave PAW DFT, on periodic slabs. Learned potentials quenched any glass and proposed the poses and paths, and r²SCAN+rVV10 refined the lowest, so it gives the structures, bond lengths and charges. The other functionals' energies are single points on those structures, with hybrids only where the slab has a gap. A lower pose or path may exist, and only a few sorts of first reaction were searched.", "known_errors": "Such calculations failed our test of whether they predict a measured selectivity. A kinetic rule, which we fixed beforehand, turned their energies into a call of growth on one surface, on the other, or with no selectivity. It was right for 22 of 50 published cases (44%), where always saying “no selectivity” is right for 25. Of the 25 selective cases it got 6 and had 3 backwards, and it called 9 of the other 25 selective. Where all the functionals agreed it was right for 19 of 38. On 24 further cases it got 11, as does that same guess. This tests the slabs, the energies and that rule together, and says nothing of any one energy's accuracy. The simpler comparisons of rates that are given here weren't tested themselves, and neither they nor the methods' agreement should be read as a forecast of whether or where a film grows. Each surface is one small, ideal patch, which is taken to stay as it is. A rate is that of the most reactive site that was found, however scarce, so a face with few such sites can seem as reactive as one with many. Steps, grain boundaries, dirt, later reactions, the precursor's decomposition in the gas and the growth of nuclei are left out, so a ratio of first steps' rates isn't a film's selectivity. This method's transition states missed our check against measurements: r²SCAN+rVV10 put 18 of 19, mostly of small molecules on silicon and metals, lower against the gas than experiments do, and was off by 0.38 eV on average (76% of their mean size, or 3.7 decades in a rate at 250 °C), and rev-vdW-DF2 by 0.30 eV (59%). A second check judged r²SCAN+rVV10's mean errors by pass marks that we fixed beforehand. Its measurements are mostly of small molecules, and its desorptions mostly of weakly bound ones, near 200 K. The 55 free-energy barriers to desorption from metals were 22% off, mostly too high, which passes, but is no better than guessing one value for all (rev-vdW-DF2 was 30% off, mostly too low, and misses). Without Au and Ag r²SCAN+rVV10's error is 32%, which would miss. The 31 on bare oxides and graphite were 18% off, which passes (rev-vdW-DF2 was 29% off, and misses). The 20 prefactors of desorption were 1.5 decades off, mostly too high, which only just passes, but is no better than guessing one value for all. The 16 free-energy barriers to a first reaction on metals were 26% off, mostly too low, which misses (rev-vdW-DF2 was 26% off, mostly too low, and misses). The 14 free-energy barriers to a layer's decomposition on metals were 51% off, mostly too high, which misses, and is no better than guessing one value for all (rev-vdW-DF2 was 50% off, and misses). The worst was four times too high, in a perfect layer that left its fragments no free site, and 3 more layers gave no value. The 10 chances that a precursor reacts at a collision were 4.2 decades off, too high in 8, which misses, and is no better than guessing one value for all (rev-vdW-DF2 was 4.0 decades off, too high in 8, and misses). About half of those references are our estimates from the dose that saturates a face, whereas the calculation is for its best site. The 12 chances that H₂ or CH₄ reacts at a collision with a metal were 1.6 decades off, too high in 12, which passes (rev-vdW-DF2 was 1.0 decades off, too high in 10, and passes). The 43 full layers' densities were 27% off, which misses. On metals the outcome was right for 42 of 43 molecules that react on heating, and 18 of 27 that leave whole, which misses. Another 5 of its slowest cases hadn't ended. No rate was checked for a precursor of Mo, Ru or Hf, on a native oxide, or for any precursor on a layer.", "definitions": "Energies are electronic ones, in eV, with no zero-point term. A binding energy, a top and a reaction energy count from the surface and the molecule apart, and are negative where they lie lower. A reaction's top is its highest saddle, or what stands in for one, and its products may lie higher still. Its barrier is that top above the whole molecule's bound state, as it's given. No barrier was searched between that state and the gas or a path's start, so the desorption barrier is taken as the binding's size. A reaction's values are those of the site where its path was followed, and its product may lie lower at another. A table of the fastest reaction's rates takes each method's own fastest at each temperature. A star marks what is bound to the surface, and ·H a molecule or ligand that has taken up a hydrogen.", "rates": {"about": "Rates are by transition-state theory, from each named method's energies on r²SCAN+rVV10's structures, with a value for each temperature. The spread is the range of the methods' logarithms. rev-vdW-DF2 and optB88-vdW are close kin, so their agreement shows little. Gases are ideal, with their translation, rigid rotation, symmetry number and spin. Calculated vibrations are r²SCAN+rVV10's harmonic ones, of the whole molecule and of the surface's light atoms that it engages. A small imaginary one counts as real, and any under 50 cm⁻¹ is raised to that. Estimated vibrations come from a rule of ours, which turns a gas's rigid motions into soft vibrations and is fitted to calculated ones, so their prefactors are only typical ones. On 919 calculated states, most of them outside that fit, it misses the free energy's thermal part by 12% on average (about 13-fold in a rate at 280 °C), and by far more with bulky ligands, so it's shifted to match a like calculated state where there is one. Where H₂ meets a precursor's fragment, the estimate for a top or an added product is instead the median of the like calculated ones, which misses those by 7% on average. Every site is taken to cover 0.2 nm², to match the calculated one, to ignore its neighbours and to trap each molecule that strikes it while it's empty. Desorption follows from that by detailed balance. “At once” marks a constant over kT/h, about 10¹³ s⁻¹, where this theory fails and no spread is given. A reaction's rate is how fast an unreacted site is converted for good, if that were its only reaction. A product can fall back until its by-product leaves, or until a further step uses it up, which is assumed to take a second. Only the time that a site spends unreacted is counted, so a rate can exceed that step's. An H atom that splits off an arriving molecule on a metal is assumed not to return. The rate includes the wait for a molecule, so it can't exceed the collisions, and methods that all reach that limit may still differ on the barrier. Tunnelling, other conformers and a weakly bound molecule's free gliding are left out, so the spread isn't the whole error. These are single steps on an ideal face, and not rates of growth.", "celsius": [150, 250, 350], "pressures_Pa": {"precursor": 10, "co-reactant": 100}}, "surfaces": {"Ru(0001)": {"is": "bare Ru(0001)", "work_function_eV": {"r²SCAN+rVV10": 5.15}}, "ZrO₂": {"is": "hydroxylated monoclinic ZrO₂(-111), with 4.5 bridging OH per nm²", "note": "Every OH bridges two Zr, whereas half of those on the like face of HfO₂ are terminal, so the two differ in their sites as well as their cation.", "slab's_band_edges_from_the_vacuum_eV": {"r²SCAN+rVV10": {"highest_filled": -6.52, "lowest_empty": -2.09}, "HSE06-D3(BJ)": {"highest_filled": -7.22, "lowest_empty": -1.67}}}}, "precursor_on_the_clean_surfaces": {"Ru(0001)": {"cell": "1.01 nm², 64 atoms before the gas, 3×3 k-points and 540 eV", "doubts": ["Some of these results are doubtful; see the notes after them."], "whole_molecule": {"held_by": "10 bonds between its C and the face's Ru, 3 bonds between its Ru and the face's Ru and 1 bond between its O and the face's Ru", "shortest_distances_Å": {"its C to the face's Ru": 2.0, "its Ru to the face's Ru": 2.66, "its O to the face's Ru": 2.19}, "its_most_stretched_bond": "Ru–C, by 61%", "bader_charge_of_the_bound_molecule_e": -1.39, "binding_energy_eV": {"r²SCAN+rVV10": -4.17, "rev-vdW-DF2": -3.54, "optB88-vdW": -3.2, "spread": "0.97 eV (23%)"}, "vibrations": "calculated", "desorption": {"log10_prefactor_per_second_at_250_C": 18.9, "log10_rate_constant_per_second": {"r²SCAN+rVV10": [-32.3, -22.5, -15.8], "rev-vdW-DF2": [-24.7, -16.3, -10.7], "optB88-vdW": [-20.7, -13.1, -8.0], "spread": [11.6, 9.4, 7.8]}}}, "fastest_reaction_by_r²SCAN+rVV10_at_250_C": {"equation": "Ru(tmm)(CO)₃ → C₇H₅O₃Ru* + H*, by C–H scission", "doubts": ["Its top is the highest structure on the lowest way through all that DFT's search calculated, and may be no true saddle.", "Some of these results are doubtful; see the notes after them."], "sort": "scission of one of its C–H bonds", "lengths_at_its_top_Å": {"C–H, parting": 1.57}, "bader_charge_of_the_gas's_atoms_at_its_end_e": -1.74, "barrier_eV": {"r²SCAN+rVV10": 0.26, "rev-vdW-DF2": 0.26, "optB88-vdW": 0.31, "spread": "0.05 eV (19%)"}, "top_eV": {"r²SCAN+rVV10": -3.91, "rev-vdW-DF2": -3.27, "optB88-vdW": -2.89, "spread": "1.02 eV (26%)"}, "reaction_energy_eV": {"r²SCAN+rVV10": -4.55, "rev-vdW-DF2": -3.88, "optB88-vdW": -3.49, "spread": "1.06 eV (23%)"}, "vibrations": "calculated", "log10_prefactor_per_second_at_250_C": 13.1, "notes_on_the_results": {"doubts": ["An approximate top stands in for its transition state, so its rate is rough."]}}, "log10_rate_of_the_fastest_reaction_per_site_per_second": {"r²SCAN+rVV10": [4.2, 4.2, 4.1], "rev-vdW-DF2": [4.2, 4.2, 4.1], "optB88-vdW": [4.2, 4.2, 4.1], "spread": [0.0, 0.0, 0.0]}, "other_reactions": [{"equation": "Ru(tmm)(CO)₃ → Ru(tmm)(CO)₂* + CO*", "doubts": ["Some of these results are doubtful; see the notes after them."], "r²SCAN+rVV10": {"top_eV": -3.94, "reaction_energy_eV": -4.26}, "notes_on_the_results": {"doubts": ["At 250 °C its product mostly falls back.", "Its top has no imaginary vibration among the atoms that were moved, so it's very flat, or needs more of the face to move.", "Its reaction energy is that of a lower form of the product, to which no way was calculated."]}}], "notes_on_the_results": {"doubts": ["The bound molecule has a bond far longer than in the gas (Ru–C, by 61%), so it's only loosely called whole. Its binding, and the barriers that count from it, are those of a molecule that has already opened or partly come apart."]}}, "ZrO₂": {"cell": "1.33 nm², 126 atoms before the gas, 1×1 k-points and 540 eV", "whole_molecule": {"held_by": "1 bond between its O and the face's Zr", "shortest_distances_Å": {"its O to the face's Zr": 2.66}, "bader_charge_of_the_bound_molecule_e": -0.01, "binding_energy_eV": {"r²SCAN+rVV10": -0.78, "rev-vdW-DF2": -0.59, "optB88-vdW": -0.81, "HSE06-D3(BJ)": -0.89, "ωB97M-V": -0.82, "spread": "0.30 eV (38%)"}, "vibrations": "calculated", "desorption": {"log10_prefactor_per_second_at_250_C": 17.4, "log10_rate_constant_per_second": {"r²SCAN+rVV10": [9.4, 11.0, 12.0], "rev-vdW-DF2": [11.8, 12.9, "at once"], "optB88-vdW": [9.1, 10.7, 11.8], "HSE06-D3(BJ)": [8.2, 10.0, 11.2], "ωB97M-V": [8.9, 10.6, 11.7], "spread": [3.6, 2.9, null]}}}, "fastest_reaction_by_r²SCAN+rVV10_at_250_C": {"equation": "O–H* + Ru(tmm)(CO)₃ → O–Ru(CO)₃(tmm·H)*", "doubts": ["Some of these results are doubtful; see the notes after them."], "sort": "addition of the face's O–H to its tmm ligand and its Ru", "lengths_at_its_top_Å": {"O–H, parting": 0.97, "H–C, forming": 2.13, "Ru–O, forming": 2.7}, "bader_charge_of_the_gas's_atoms_at_its_end_e": 0.59, "barrier_eV": {"r²SCAN+rVV10": 1.01, "rev-vdW-DF2": 0.97, "optB88-vdW": 0.93, "HSE06-D3(BJ)": 1.07, "ωB97M-V": 1.27, "spread": "0.34 eV (34%)"}, "top_eV": {"r²SCAN+rVV10": 0.22, "rev-vdW-DF2": 0.39, "optB88-vdW": 0.13, "HSE06-D3(BJ)": 0.19, "ωB97M-V": 0.44, "spread": "0.31 eV (141%)"}, "reaction_energy_eV": {"r²SCAN+rVV10": -0.71, "rev-vdW-DF2": -0.53, "optB88-vdW": -0.81, "HSE06-D3(BJ)": -0.79, "ωB97M-V": -0.65, "spread": "0.28 eV (39%)"}, "vibrations": "calculated", "log10_prefactor_per_second_at_250_C": 13.1, "notes_on_the_results": {"doubts": ["By r²SCAN+rVV10 at 250 °C its product mostly falls back, so its rate rests on the assumed further step, and would be higher if that is quicker.", "A path with a saddle 0.37 eV lower was passed over, for its poorer product or its other stages.", "Its reaction energy is that of a lower form of the product, to which no way was calculated."]}}, "log10_rate_of_the_fastest_reaction_per_site_per_second": {"r²SCAN+rVV10": [-6.0, -7.5, -7.0], "rev-vdW-DF2": [-8.2, -9.2, -8.8], "optB88-vdW": [-4.9, -6.5, -6.4], "HSE06-D3(BJ)": [-4.6, -6.3, -7.0], "ωB97M-V": [-6.9, -8.0, -6.8], "spread": [3.6, 2.9, 2.4]}, "other_reactions": [{"equation": "Ru(tmm)(CO)₃ → RuC₇H₆O₃*, with new covalent bonds", "doubts": ["Some of these results are doubtful; see the notes after them."], "r²SCAN+rVV10": {"top_eV": -0.03, "reaction_energy_eV": -0.58}, "notes_on_the_results": {"doubts": ["At 250 °C its product mostly falls back.", "Its reaction energy is that of a lower form of the product, to which no way was calculated."]}}, {"equation": "Ru(tmm)(CO)₃ → Ru(tmm)(CO)₂* + CO", "r²SCAN+rVV10": {"top_eV": 0.7, "reaction_energy_with_the_by_product_in_the_gas_eV": 0.45}}]}}, "co_reactant_on_the_clean_surface": {"Ru(0001)": {"cell": "1.01 nm², 64 atoms before the gas, 3×3 k-points and 510 eV", "doubts": ["Some of these results are doubtful; see the notes after them."], "whole_molecule": {"held_by": "2 bonds between its H and the face's Ru", "shortest_distances_Å": {"its H to the face's Ru": 1.7}, "its_most_stretched_bond": "H–H, by 28%", "bader_charge_of_the_bound_molecule_e": -0.07, "binding_energy_eV": {"r²SCAN+rVV10": -0.68, "rev-vdW-DF2": -0.51, "optB88-vdW": -0.43, "spread": "0.25 eV (37%)"}, "vibrations": "calculated", "desorption": {"log10_prefactor_per_second_at_250_C": 14.7, "log10_rate_constant_per_second": {"r²SCAN+rVV10": [7.1, 8.5, 9.5], "rev-vdW-DF2": [9.1, 10.2, 10.9], "optB88-vdW": [10.1, 11.0, 11.6], "spread": [3.0, 2.5, 2.1]}}}, "fastest_reaction_by_r²SCAN+rVV10_at_250_C": {"equation": "H₂ → H* + H*", "doubts": ["Some of these results are doubtful; see the notes after them."], "sort": "scission of its H–H bond", "lengths_at_its_top_Å": {"H–H, parting": 1.17}, "bader_charge_of_the_gas's_atoms_at_its_end_e": -0.56, "barrier_eV": {"r²SCAN+rVV10": 0.02, "rev-vdW-DF2": 0.03, "optB88-vdW": 0.04, "spread": "0.02 eV"}, "top_eV": {"r²SCAN+rVV10": -0.66, "rev-vdW-DF2": -0.48, "optB88-vdW": -0.38, "spread": "0.28 eV (42%)"}, "reaction_energy_eV": {"r²SCAN+rVV10": -1.38, "rev-vdW-DF2": -1.17, "optB88-vdW": -1.04, "spread": "0.34 eV (25%)"}, "vibrations": "calculated", "notes_on_the_results": {"doubts": ["By r²SCAN+rVV10 at 250 °C its H could return within a second, so its rate holds only if that H is carried off."]}}, "log10_rate_of_the_fastest_reaction_per_site_per_second": {"r²SCAN+rVV10": [6.3, 6.2, 6.2], "rev-vdW-DF2": [6.3, 6.2, 6.2], "optB88-vdW": [6.3, 6.2, 6.2], "spread": [0.0, 0.0, 0.0]}, "notes_on_the_results": {"doubts": ["The bound molecule has a bond far longer than in the gas (H–H, by 28%), so it's only loosely called whole."]}}}, "co_reactant_on_what_the_precursor_leaves_at_250_C": {"ZrO₂": {"the_fragment": "It's the product of O–H* + Ru(tmm)(CO)₃ → O–Ru(CO)₃(tmm·H)*. The fragment is taken as given. By r²SCAN+rVV10 at 250 °C and 10 Pa it forms at 10^-3.0 s⁻¹ for each site, and falls back at 10^4.5 s⁻¹. ·H₂ marks a ligand that has taken up two hydrogens. An atom that is called the face's may be the fragment's.", "cell": "1.33 nm², 143 atoms before the gas, 1×1 k-points and 540 eV", "doubts": ["Some of these results are doubtful; see the notes after them."], "whole_molecule": {"held_by": "no bond or hydrogen bond, going by distances", "shortest_distances_Å": {"its H to the face's Zr": 2.58}, "bader_charge_of_the_bound_molecule_e": 0.0, "binding_energy_eV": {"r²SCAN+rVV10": -0.18, "rev-vdW-DF2": -0.14, "optB88-vdW": -0.17, "HSE06-D3(BJ)": -0.2, "ωB97M-V": -0.2, "spread": "0.06 eV (33%)"}, "vibrations": "calculated", "desorption": {"log10_rate_constant_per_second": {"r²SCAN+rVV10": ["at once", "at once", "at once"], "rev-vdW-DF2": ["at once", "at once", "at once"], "optB88-vdW": ["at once", "at once", "at once"], "HSE06-D3(BJ)": [12.8, 13.0, "at once"], "ωB97M-V": [12.8, 13.0, "at once"]}}}, "fastest_reaction_by_r²SCAN+rVV10_at_250_C": {"equation": "Ru(CO)₃(tmm·H)* + H₂ → Ru(CO)₂(tmm·H)(H₂)* + CO", "doubts": ["Its top is the highest structure on the lowest way through all that DFT's search calculated, and may be no true saddle.", "Some of these results are doubtful; see the notes after them."], "sort": "displacement of the fragment's CO", "lengths_at_its_top_Å": {"Ru–C, parting": 2.99, "Ru–H, forming": 6.26}, "barrier_eV": {"r²SCAN+rVV10": 1.22, "rev-vdW-DF2": 1.21, "optB88-vdW": 1.16, "HSE06-D3(BJ)": 1.33, "ωB97M-V": 1.22, "spread": "0.17 eV (14%)"}, "top_eV": {"r²SCAN+rVV10": 1.04, "rev-vdW-DF2": 1.07, "optB88-vdW": 0.99, "HSE06-D3(BJ)": 1.13, "ωB97M-V": 1.02, "spread": "0.14 eV (13%)"}, "reaction_energy_with_the_by_product_in_the_gas_eV": {"r²SCAN+rVV10": 1.11, "rev-vdW-DF2": 1.11, "optB88-vdW": 1.14, "HSE06-D3(BJ)": 1.01, "ωB97M-V": 0.82, "spread": "0.32 eV (29%)"}, "desorption_barrier_of_the_by_product_eV": {"r²SCAN+rVV10": 0.52, "rev-vdW-DF2": 0.43, "optB88-vdW": 0.51, "HSE06-D3(BJ)": 0.49, "ωB97M-V": 0.47, "spread": "0.09 eV (17%)"}, "vibrations": "calculated", "log10_prefactor_per_second_at_250_C": 13.4, "notes_on_the_results": {"doubts": ["An approximate top stands in for its transition state, so its rate is rough."]}}, "other_reactions": [{"equation": "Ru(CO)₃(tmm·H)* + H₂ → RuH(CO)₃(tmm·H)* + H*, with that H on an atom that held the fragment", "doubts": ["Some of these results are doubtful; see the notes after them."], "r²SCAN+rVV10": {"top_eV": 0.95, "reaction_energy_eV": -0.81}, "notes_on_the_results": {"doubts": ["Its reaction energy is that of a lower form of the product, to which no way was calculated."]}}, {"equation": "Ru(CO)₃(tmm·H)* + H₂ → RuH(CO)₃* + tmm·H₂", "r²SCAN+rVV10": {"top_eV": 1.28, "reaction_energy_with_the_by_product_in_the_gas_eV": 0.75, "the_same_with_the_product_settled_to_a_lower_form_which_the_rates_do_not_use_eV": -0.51}}], "notes_on_the_results": {"doubts": ["D3's coefficients for Ru switch near these structures, by a step of about 0.10 eV for each such atom, so HSE06-D3(BJ)'s values are less sure."]}}}, "comparison": {"about": "These are calculated steps on ideal slabs, and no forecast of whether or where a film grows, even where the methods agree. A rule that we built on such steps called 22 of 50 published cases of selective deposition rightly (44%), where always saying “no selectivity” gets 25. What follows comes from the same states as the rates above. The precursor's uptake is how often an empty site gains it for at least a second. Where the bound molecule stays that long, every collision is assumed to count, less any that a calculated saddle before that state turns back. Otherwise it's the collisions times the chance of its likeliest reaction that leaves its central atom there. It has a range where a product can fall back or carry that atom off, or where the whole molecule, if it ignored its neighbours, would fill most sites but leaves within a second, as the further step that uses that state up takes a second or no time. Where r²SCAN+rVV10 has a by-product leave within that second, its calculated exit is the further step, and gives no range.", "log10_of_the_precursor's_uptake_on_Ru(0001)_over_that_on_ZrO₂": {"r²SCAN+rVV10": ["5.7 to 10.3", "5.6 to 11.6", "5.5 to 11.1"], "rev-vdW-DF2": ["7.9 to 12.4", "7.3 to 13.4", "6.9 to 12.9"], "optB88-vdW": ["5.9 to 9.1", "5.7 to 10.7", "5.6 to 10.6"], "spread": [3.3, 2.7, 2.3]}, "at_250_C": "By r²SCAN+rVV10, on Ru(0001) the precursor binds by 4.2 eV and stays, and is assumed to be taken up at every collision, which is an upper limit, as any barrier on its way in is left out. On Ru(0001) its bound state already has a bond far longer than in the gas, and so is partly reacted. On ZrO₂ the precursor is taken up by reacting (O–H* + Ru(tmm)(CO)₃ → O–Ru(CO)₃(tmm·H)*), at about 10^-7 s⁻¹, or at about 10^-1 s⁻¹ if the product of another path (Ru(tmm)(CO)₃ → RuC₇H₆O₃*, with new covalent bonds), which can fall back, is used up at once. On ZrO₂ that reaction may have an easier way than the one that is given, so the rate may be too low. Its calculated uptake is at least tenfold faster on Ru(0001) by all 3 methods."}}